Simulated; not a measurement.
{"formula": "Mg2IrAu", "space_group": "P4/mmm", "property": "plasma frequency and Fermi velocity", "method": {"name": "r²SCAN", "program": "The DFT code and BoltzTraP2 26.3.1", "known_error": "In our tests on 28 metals, its plasma frequencies missed the measured ones by 13% in the median and were mostly too high, most of all in the magnets Fe and FeSn, at 1.7 and 2.6 times the measured."}, "notes": ["BoltzTraP2 interpolated the bands from 288 irreducible k-points. The sums over the Fermi surface are at 300 K, without spin–orbit coupling. The plasma frequency is Drude's, unscreened. All electrons are taken to have one mean free path λ, which isn't calculated. Correlations that make electrons heavier are left out."], "caution": "The crystal's structure or ground state is in some doubt; see the notes after the results.", "structure": {"cell": {"a": 3.234, "c": 6.068}, "sites": [["Mg", "2g", 0, 0, 0.2337], ["Ir", "1c", 0.5, 0.5, 0], ["Au", "1d", 0.5, 0.5, 0.5]], "relaxed_in": "r²SCAN", "starting_structure": "a calculated one from the Alexandria database"}, "values": {"plasma_frequency_eV": 5.55, "rms_fermi_velocity_1e5_m_per_s": 9.44, "resistivity_times_mean_free_path_1e-16_ohm_m2": 15.9, "lowest_plasma_frequency_eV": 5.29, "highest_plasma_frequency_eV": 6.02, "resistivity_times_mean_free_path_along_best_axis_1e-16_ohm_m2": 15.4, "resistivity_times_mean_free_path_along_worst_axis_1e-16_ohm_m2": 16.1}, "ground_state": {"method": "r²SCAN", "program": "dft", "energy_above_hull_meV_per_atom": 0, "magnetic_order": "none"}, "notes_on_the_results": {"notes": ["The plasma frequency is 5.29 eV in the ab plane and 6.02 along c, with a root mean square of 5.55. On their own k-mesh, these sums have 0.21 states per eV and atom at the Fermi level.", "The resistivity times λ is 16.1 × 10⁻¹⁶ Ω m² in the ab plane and 15.4 along c, with a harmonic mean of 15.9.", "The remaining notes are on the crystal's structure and ground state.", "Learned potentials relaxed some other structures of this formula and put them higher, and DFT didn't calculate them, so one may still be lower."]}, "run_times": {"this_property": ["r²SCAN single point with band energies, 3 runs (4 atoms, 720 k-points): from 8 s (bands at 288 k-points) to 12 s (bands at 126 k-points) on 4 vCPUs (AMD EPYC), summing to 30 s.", "BoltzTraP2, band interpolation and Boltzmann transport, 2 runs (4 atoms, 4 bands): 8 s (126 irreducible k-points) and 11 s (288 irreducible k-points) on 4 vCPUs (AMD EPYC).", "Together these used 3.3 vCPU-minutes."]}}